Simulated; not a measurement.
{"formula": "Yb2Mn2O7", "space_group": "Fd-3m", "property": "Bader charges", "method": {"name": "r²SCAN+U (U = 1.7 eV on Mn), with Bader's analysis of the density", "program": "our DFT code", "known_error": "In our tests on over 100 crystals, our DFT code's and VASP's mean charges of an element differed by 0.01 e in the median, and by about 0.3 e at most, in perchlorates, where our DFT code's match a calculation with all the electrons."}, "notes": ["Sites are numbered by element in the order of the structure's list, and are given only where an element's atoms differ by 0.05 e or more.", "A Bader charge is not an oxidation state: in a salt it's usually smaller, and in an alloy it also counts how the atoms share the space.", "Our own script averages the atoms' charges, and gives any maximum of the density on a bond between two like atoms of a non-metal or metalloid to those atoms.", "The values leave out spin–orbit coupling.", "The remaining notes are on the crystal's structure and ground state.", "r²SCAN binds trivalent Yb too weakly, by about 0.6 eV for each Yb atom beyond its usual error, and divalent YbCl₂ by 0.4, in our tests against measurement. It also puts Yb's filled 4f levels too high, which narrows the gap of a compound of divalent Yb or closes it.", "Beside the open 4f shell of trivalent Ce, Eu or Yb, the gap in r²SCAN+U usually opens at the 4f levels, and was 4 to 8 times too narrow in our tests on five oxides.", "With spin–orbit coupling a gap in r²SCAN+U is usually too narrow, so it needn't be nearer the real one than the gap without.", "r²SCAN+U can choose the wrong magnetic order, or give one to a crystal that really has none."], "structure": {"origin_choice": 2, "cell": {"a": 9.825}, "sites": [["Yb", "16c", 0, 0, 0], ["Mn", "16d", 0.5, 0.5, 0.5], ["O", "8a", 0.125, 0.125, 0.125], ["O", "48f", 0.42, 0.125, 0.125]], "relaxed_in": "r²SCAN+U (U = 1.7 eV on Mn)", "starting_structure": "a guess, made by putting other elements into another crystal's structure, and relaxing or resizing it with learned potentials"}, "values": {"mean_charges_e": {"Yb": 2.17, "Mn": 2.04, "O": -1.2}, "charges_of_unlike_sites_e": {"O1": -1.38, "O2": -1.17}, "mean_basin_volumes_Å3": {"Yb": 11.7, "Mn": 6.8, "O": 11.7}}, "ground_state": {"method": "r²SCAN+U", "program": "our DFT code", "energy_above_hull_meV_per_atom": 0, "magnetic_order": "ferromagnetic"}, "run_times": {"this_property": ["Our DFT code, r²SCAN+U single point with Bader charges (22 atoms, 6×6×6 k-mesh, spin-polarised): 1.7 min on 4 vCPUs (Intel Xeon)."]}}